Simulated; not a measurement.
{"formula": "Li2TiF6", "space_group": "P4_2/mnm", "property": "band gap", "method": {"name": "HSE06, without phonons or spin–orbit coupling, but for the values that name the coupling", "program": "dft", "known_error": "We have no test on such crystals, and in our tests on other compounds of early transition metals HSE06 was usually wider than the measured gap, mostly an edge of absorption, by 0.4 to 1.0 eV."}, "structure": {"cell": {"a": 4.623, "c": 8.876}, "sites": [["Li", "4e", 0, 0, 0.3384], ["Ti", "2a", 0, 0, 0], ["F", "4f", 0.2874, 0.2874, 0], ["F", "8j", 0.3056, 0.3056, 0.3452]], "relaxed_in": "r²SCAN", "starting_structure": "a measured one from the Crystallography Open Database"}, "values": {"band_gap_eV": 6.79, "gap_type": "direct", "valence_top_at": "Γ", "conduction_bottom_at": "Γ", "least_direct_gap_eV": 6.79, "band_gap_with_spin_orbit_eV": 6.78}, "ground_state": {"method": "r²SCAN", "program": "dft", "energy_above_hull_meV_per_atom": 0, "band_gap_eV": 5.11, "magnetic_order": "none"}, "notes_on_the_results": {"notes": ["The gap with spin–orbit coupling is HSE06's, less the 0.01 eV that the coupling takes from the gap in r²SCAN on this structure."]}, "run_times": {"this_property": ["HSE06 single point with band energies (18 atoms, 32 k-points, bands at 1 k-point): 12 s on 16 vCPUs (AMD EPYC).", "r²SCAN+SOC single point with band energies (18 atoms, 75 k-points, with a search for the band edges over many further k-points): 7 s on 16 vCPUs (AMD EPYC).", "Together these used 5.1 vCPU-minutes.", "Of these, the runs added for a study of the band edges with spin–orbit coupling (methods run: r²SCAN+SOC) used 1.9 vCPU-minutes.", "A calculation may also rest on runs that weren't added for it."]}}